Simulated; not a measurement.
{"formula": "C11H14N2O7S", "space_group": "P2_1", "property": "effective masses", "method": {"name": "r²SCAN+rVV10 without spin–orbit coupling or phonons, as the bare bands' conductivity masses, averaged over each edge's carriers at 300 K", "program": "The DFT code and BoltzTraP2 26.3.1"}, "notes": ["A carrier's mass is the harmonic mean over directions.", "The distance to the next band is the least at one k-point, among the states within 0.1 eV of the edge.", "A density-of-states mass gives the effective density of states at 300 K, and can lie under the conductivity mass where a band isn't parabolic.", "Values are capped at 50 mₑ. A heavier mass is only rough, and the interpolation's noise can make it far too light.", "Coordinates of k are in the reciprocal axes of the conventional cell.", "The remaining notes are on the crystal's structure and ground state.", "In a crystal of molecules, the gap in r²SCAN+rVV10 was typically 35 to 45% narrower than by G₀W₀ in our tests."], "caution": "Some of these results are doubtful; see the notes after them.", "values": {"electron_mass_mₑ": 25, "electron_masses_by_direction_mₑ": {"along b": 12, "along a": 27, "along c": "over 50"}, "electron_density_of_states_mass_mₑ": 13, "effective_density_of_conduction_states_at_300_K_per_cm3": 1.2e+21, "conduction_bottom_at": "near k = (0.21, 0, −0.14)", "distance_to_the_next_conduction_band_eV": 0.0, "hole_mass_mₑ": 34, "hole_masses_by_direction_mₑ": {"along b": 15, "along a": 48, "along c": "over 50"}, "hole_density_of_states_mass_mₑ": 21, "effective_density_of_valence_states_at_300_K_per_cm3": 2.4e+21, "valence_top_at": "near k = (0.31, 0.28, −0.42)", "distance_to_the_next_valence_band_eV": 0.0}, "structure": {"cell": {"a": 5.155, "b": 7.095, "c": 17.092, "beta": 89.32}, "sites": [["C", "2a", -0.0087, 0, 0.2379], ["C", "2a", 0.0392, 0.207, 0.2238], ["C", "2a", 0.1942, 0.8288, 0.5342], ["C", "2a", 0.2033, 0.43, 0.0501], ["C", "2a", 0.2168, 0.4501, 0.3001], ["C", "2a", 0.2762, 0.6049, 0.0962], ["C", "2a", 0.3077, 0.2551, 0.1918], ["C", "2a", 0.3426, 0.4605, 0.2187], ["C", "2a", 0.3582, 0.6815, 0.562], ["C", "2a", 0.4289, 0.0501, 0.6173], ["C", "2a", 0.4519, 0.2239, 0.387], ["H", "2a", -0.005, 0.404, 0.0522], ["H", "2a", 0.054, 0.9231, 0.1855], ["H", "2a", 0.1119, 0.7612, 0.8145], ["H", "2a", 0.1085, 0.9496, 0.2868], ["H", "2a", 0.135, 0.5863, 0.3168], ["H", "2a", 0.1314, 0.1175, 0.5442], ["H", "2a", 0.1789, 0.7275, 0.072], ["H", "2a", 0.2692, 0.4407, 0.9893], ["H", "2a", 0.3057, 0.3734, 0.709], ["H", "2a", 0.3238, 0.5381, 0.5436], ["H", "2a", 0.3183, 0.1192, 0.3654], ["H", "2a", 0.4564, 0.1636, 0.2173], ["H", "2a", 0.4863, 0.6301, 0.0935], ["H", "2a", 0.4537, 1.005, 0.78], ["O", "2a", 0.0163, 0.8127, 0.4864], ["O", "2a", 0.0246, 0.3119, 0.2973], ["O", "2a", 0.192, 0.5885, 0.1757], ["O", "2a", 0.2367, 0.0604, 0.0611], ["O", "2a", 0.2773, 0.4722, 0.7475], ["O", "2a", 0.3632, 0.7498, 0.9233], ["O", "2a", 0.458, 0.2103, 0.6433], ["N", "2a", 0.2438, 0.0057, 0.5644], ["N", "2a", 0.4133, 0.4025, 0.3599], ["S", "2a", 0.3594, 0.2302, 0.089]], "relaxed_in": "r²SCAN+rVV10", "starting_structure": "a measured one from the Crystallography Open Database"}, "ground_state": {"method": "r²SCAN+rVV10", "program": "dft", "energy_above_hull_meV_per_atom": 240, "magnetic_order": "none"}, "notes_on_the_results": {"notes": ["Electrons, whose edge lies at a point near k = (0.21, 0, −0.14): 12.4 mₑ along b, 26.8 along a and over 8400 along c, with a harmonic mean of 25.5. Their density-of-states mass, with all bands and valleys, is 13.1 mₑ. At the edge's own wavevector, the next band lies 0.14 eV higher. Among the states within 0.1 eV of the edge, that vertical distance falls to zero.", "Holes, whose edge lies at a point near k = (0.31, 0.28, −0.42): 14.7 mₑ along b, 48.5 along a and 2000 along c, with a harmonic mean of 33.6. Their density-of-states mass, with all bands and valleys, is 20.8 mₑ. At the edge's own wavevector, the next band lies 0.06 eV lower. Among the states within 0.1 eV of the edge, that vertical distance falls to zero.", "HSE06 puts the valence top at zone-boundary point k = (0.5, 0, 0.5), so the holes' masses may differ from these.", "The interpolation failed our checks on a uniform k-mesh of 84 points, so these masses are from one of 224, with any finer points near the band edges."], "on_the_method": {"known_error": "We have no test on crystals of molecules or on bands as narrow as its electrons' and holes', whose masses depend strongly on the functional, and whose real carriers often hop as small polarons."}}, "run_times": {"this_property": ["r²SCAN+rVV10 single point with band energies, 11 runs (70 atoms, 16 k-points): from 15 s (bands at 30 k-points) to 4.7 min (bands at 320 k-points) on 16 vCPUs, summing to 23 min.", "BoltzTraP2, band interpolation and Boltzmann transport, 2 runs (70 atoms, 7 bands): 4 s (116 irreducible k-points) and 5 s (491 irreducible k-points) on 4 vCPUs (AMD EPYC).", "Together these used 6.1 vCPU-hours."]}}